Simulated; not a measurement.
{"formula": "LiFeGe2O6", "space_group": "C2/c", "property": "electric field gradients and quadrupole couplings", "method": {"name": "r²SCAN+U (U = 2.5 eV on Fe)", "program": "dft", "known_error": "In our tests on 74 crystals, none a known magnet or with a U, 83 quadrupole couplings lay typically 10% from the measured ones, but small ones can be far off, and in four salts with nearly degenerate d orbitals Fe's Mössbauer splittings were mostly 1.6 to 3 times too large."}, "notes": ["The gradients are for atoms at rest. Vzz is the tensor's principal value of largest size. A coupling is the size of eQVzz/h, for the isotope's tabulated quadrupole moment Q (Stone, IAEA, INDC(NDS)-0833, 2021). A site's number counts its element's sites in the structure's order.", "The gradients are those of the magnetic state, whose order, uneven filling of the orbitals or slight distortion can give a site a gradient or an asymmetry that the structure's symmetry forbids. Where it makes a site's atoms differ, the largest is given. An NQR line leaves out the hyperfine field of that order, which would split it.", "The remaining notes are on the crystal's structure and ground state.", "In our tests on oxides, the gap in r²SCAN with a U missed measured ones by 0.5 eV on average, and was about as often too wide as too narrow.", "r²SCAN+U can choose the wrong magnetic order, or give one to a crystal that really has none."], "caution": "Some of these results are doubtful; see the notes after them.", "structure": {"cell": {"a": 10.215, "b": 8.601, "c": 5.544, "beta": 110.65}, "sites": [["Li", "4e", 0, 0.2249, 0.25], ["Fe", "4e", 0, 0.5951, 0.25], ["Ge", "8f", 0.2131, 0.093, 0.7458], ["O", "8f", 0.1033, 0.4084, 0.1463], ["O", "8f", 0.1413, 0.0296, 0.4217], ["O", "8f", 0.1439, 0.2773, 0.714]], "relaxed_in": "r²SCAN+U (U = 2.5 eV on Fe)", "starting_structure": "a calculated one from the Materials Project"}, "values": {"sites": {"Li": {"Vzz_1e21_V_per_m2": 0.134, "asymmetry": 1.0, "isotope": "7Li", "quadrupole_coupling_size_MHz": 0.13, "highest_NQR_line_MHz": 0.075}, "Fe": {"Vzz_1e21_V_per_m2": -3.77, "asymmetry": 0.63}, "Ge": {"Vzz_1e21_V_per_m2": -5.23, "asymmetry": 0.72, "isotope": "73Ge", "quadrupole_coupling_size_MHz": 24.8, "highest_NQR_line_MHz": 3.95}, "O1": {"Vzz_1e21_V_per_m2": 8.41, "asymmetry": 0.49, "isotope": "17O", "quadrupole_coupling_size_MHz": 5.21, "highest_NQR_line_MHz": 1.5}, "O2": {"Vzz_1e21_V_per_m2": 11.1, "asymmetry": 0.71, "isotope": "17O", "quadrupole_coupling_size_MHz": 6.89, "highest_NQR_line_MHz": 1.91}, "O3": {"Vzz_1e21_V_per_m2": 9.97, "asymmetry": 0.08, "isotope": "17O", "quadrupole_coupling_size_MHz": 6.17, "highest_NQR_line_MHz": 1.85}}}, "ground_state": {"method": "r²SCAN+U", "program": "dft", "energy_above_hull_meV_per_atom": 16, "magnetic_order": "antiferromagnetic"}, "notes_on_the_results": {"notes": ["Where the asymmetry is near 1, Vzz's sign and axis say little.", "The remaining notes are on the crystal's structure and ground state.", "Another structure of this formula, a measured one (COD 9013617) in space group P2_1/c, lies 9 meV per atom below the crystal."]}, "run_times": {"this_property": ["r²SCAN+U single point with electric field gradients (40 atoms, 90 k-points, spin-polarised): 67 s on 16 vCPUs (AMD EPYC)."]}}